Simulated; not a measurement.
{"formula": "C7H8N2O4S", "space_group": "P-1", "property": "band gap", "method": {"name": "HSE06, without phonons or spin–orbit coupling, but for the values that name the coupling", "program": "dft", "known_error": ""}, "notes": ["HSE06's band edges were sought on its k-mesh, at points where the ground state's bands lie at or near their edges, and where its own levels pointed to a narrower gap. So a place that symmetry doesn't fix is usually taken from those bands, and is only rough.", "Coordinates of k are in the reciprocal axes of the conventional cell."], "structure": {"cell": {"a": 6.658, "b": 8.046, "c": 8.564, "alpha": 99.74, "beta": 109.26, "gamma": 98.39}, "sites": [["C", "2i", -0.0032, 0.0406, 0.2186], ["C", "2i", 0.0681, 0.2162, 0.2347], ["C", "2i", 0.1049, 0.9681, 0.3495], ["C", "2i", 0.2427, 0.3136, 0.3798], ["C", "2i", 0.2789, 0.0611, 0.4939], ["C", "2i", 0.3471, 0.2361, 0.5072], ["C", "2i", 0.416, 0.6856, 0.8659], ["H", "2i", 0.058, 0.4236, 0.1224], ["H", "2i", 0.1353, 0.038, 0.893], ["H", "2i", 0.2914, 0.4512, 0.3922], ["H", "2i", 0.3568, -0.0004, 0.5935], ["H", "2i", 0.3448, 0.5532, 0.7926], ["H", "2i", 0.3946, 0.7782, 0.7858], ["H", "2i", 0.4122, 0.2991, 0.058], ["H", "2i", 0.4801, 0.3118, 0.6202], ["O", "2i", 0.1225, 0.2986, 0.7942], ["O", "2i", 0.1358, 0.7174, 0.4443], ["O", "2i", 0.2903, 0.6033, 0.1093], ["O", "2i", 0.3639, 0.9109, 0.0975], ["N", "2i", 0.0229, 0.6995, 0.8937], ["N", "2i", 0.0345, 0.7833, 0.3324], ["S", "2i", 0.2833, 0.7321, 0.0097]], "relaxed_in": "r²SCAN+rVV10", "starting_structure": "a measured one from the Crystallography Open Database"}, "values": {"band_gap_eV": 3.13, "gap_type": "indirect", "valence_top_at": "near k = (0.33, −0.58, 0.12)", "conduction_bottom_at": "zone-boundary point k = (0.5, 0, −0.5)", "least_direct_gap_eV": 3.19, "least_direct_gap_at": "near k = (0.33, 0.03, 0.13)", "band_gap_with_spin_orbit_eV": 3.13}, "ground_state": {"method": "r²SCAN+rVV10", "program": "dft", "energy_above_hull_meV_per_atom": 376, "band_gap_eV": 2.28, "magnetic_order": "none"}, "notes_on_the_results": {"notes": ["Spin–orbit coupling doesn't change the gap in r²SCAN on this structure, and so is taken not to change HSE06's.", "The remaining notes are on the crystal's structure and ground state.", "Its volume ends 8% smaller than in the measured structure from which it began. The calculation leaves out thermal and zero-point expansion."]}, "run_times": {"this_property": ["HSE06 single point with band energies (44 atoms, 36 k-points, bands at 8 k-points): 27 s on 32 vCPUs (Intel Xeon).", "r²SCAN single point, 2 runs (44 atoms): 7 s (36 k-points) and 14 s (96 k-points) on 16 vCPUs (AMD EPYC).", "r²SCAN single point with band energies, 2 runs (44 atoms, 36 k-points): 12 s (bands at 52 k-points) and 23 s (bands at 118 k-points) on 16 vCPUs (AMD EPYC).", "r²SCAN+SOC single point with band energies (44 atoms, 36 k-points, with a search for the band edges over many further k-points): 23 s on 16 vCPUs (AMD EPYC).", "Together these used 35 vCPU-minutes.", "Of these, the runs added for a study of the band edges with spin–orbit coupling (methods run: r²SCAN, r²SCAN+SOC) used 21 vCPU-minutes.", "A calculation may also rest on runs that weren't added for it."]}}